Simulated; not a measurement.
{"material": "amorphous SiO₂/largely crystalline HfO₂ with an oxide layer of 50% Gd and 50% Ho", "family": "dipole layers between amorphous silica and largely crystalline hafnia", "design": {"dopant": "Ho", "codopant": "Gd", "share": 50}, "added_cations_1e14_per_cm2": {"Gd": 3.63, "Ho": 3.63}, "method": "Learned potentials made this structure. NEP89 quenched the two films, and PET-MAD relaxed them, and then, with every mass set to 25 u, melted the middle of the stack at 5000 K, held it at 3200 K for 4.5 ps, cooled it to 1400 K in 9 ps and then to 100 K, and relaxed it. r²SCAN in VASP at 420 eV (PAW, Γ point, dipole correction) then relaxed it for up to 12 steps, towards 0.12 eV/Å. Atoms tagged 0 stayed where the potentials put them, and those tagged 2 moved as one body. A threshold shift is the vacuum step of a blank, which is the same stack with a layer of HfO₂, less this stack's. The learned potential is poor for open 4f shells, so it melted Y in place of Gd, and only the DFT relaxation tells the two apart. There Gd is trivalent, with its 4f electrons held in the core, so their levels are left out of the gap. The learned potential is poor for open 4f shells, so it melted Y in place of Ho, and only the DFT relaxation tells the two apart. There Ho is trivalent, with its 4f electrons held in the core, so their levels are left out of the gap. Our DFT code has no PAW file of Eu, Gd or Yb with 4f in the core, so VASP calculated these cells. The undoped ones are our DFT code's.", "check_against_measurements": "This method missed its check: for six elements, differences between mean shifts were 0.32 V off, where 0.25 was allowed and predicting no change gives 0.44. That supports a large change's direction, and not its size. The other quantities are unchecked. Measured with Gd alone, in other stacks: about −0.35 V from a cap of unknown dose, though +0.11 V without the gate's silicon overlayer (Caraveo-Frescas et al., Applied Physics Letters, 2012). No measured shift was compared for Ho.", "limits": "There is no silicon channel, gate metal or fixed charge, and the layer was put at the interface by hand. The potentials have no explicit long-range electrostatics. PET-MAD's energies favour large dipoles more than r²SCAN's do, so it probably exaggerates differences between layers. The slab's free faces can set its gap. The melt's height is fixed by an assumed volume for each oxide, which the added thickness mostly repeats.", "note": "This is one small glass. Its step scatters from glass to glass by 0.6 to 1.2 V, depending on the layer, so only the mean of many is a prediction. A state's shares are of its weight inside VASP's PAW spheres, and another division would give other shares.", "caution": "Some of these results are doubtful; see the notes after them.", "zero_of_the_shifts": "The blank only adds HfO₂ to HfO₂, which should shift nothing, yet its vacuum step lies 0.26 ± 0.05 V from that of the stack with no layer, for an unknown cause. So the zero of these shifts is unsure by about that much, and those from the blank were mostly more negative than the measured ones.", "threshold_shift_of_all_cells_V": {"mean": -0.358, "standard_error": 0.07, "cells": 127, "mean_from_the_stack_with_no_layer": -0.099}, "r2SCAN": {"vacuum_step_hafnia_less_silica_eV": 0.244, "slab_gap_eV": 3.483, "highest_filled_state_shares": {"Si": 0.0, "O": 0.94, "Hf": 0.06, "Ho": 0.0, "Gd": 0.0}, "lowest_empty_state_shares": {"Si": 0.11, "O": 0.35, "Hf": 0.24, "Ho": 0.23, "Gd": 0.07}, "threshold_shift_V": -1.662, "largest_force_left_eV_per_angstrom": 0.2, "dopants": {"Gd": {"effective_coordination_number": 6.15, "oxygen_bond_angstrom": 2.322, "share_of_its_oxygens_on_Si": 0.48, "share_of_its_oxygens_on_Hf": 0.52}, "Ho": {"effective_coordination_number": 5.05, "oxygen_bond_angstrom": 2.235, "share_of_its_oxygens_on_Si": 0.44, "share_of_its_oxygens_on_Hf": 0.56}}, "Si_O_Si_bridges": 42, "oxygens_on_one_Si": 12, "O_O_bonds": 0}, "structure_from_the_learned_potentials": {"cell_angstrom": [10.5, 10.5, 29.0], "elements": "Si O O Si Si Si Si O O Si Si O Si O O O O O O Si O O Si O O O O Si O Si O Si O O O O O O Si O O O Si O Si O Si Si O Si O Si Si O O Si O O O O O O O Si O Si O O O O O O O O O Hf Hf Hf O O O Hf O Hf O Hf O Hf Hf Hf O O O Hf O O Hf Hf O O Hf Hf O O O Hf O O Hf O O Hf O O O O O Hf Hf O O Hf O O Hf O O Hf Hf O O O O O O O O O O O Hf O O O O Ho O O Ho O O O Gd Ho O Gd O O O O O Gd Ho Gd", "tags": "00011000001101010111011001100101111101110100111110001101111001001010101012121222221222212211211211212121112211121121212211221222211121121121112211111111111111111111", "positions_angstrom": [[0.76, 0.581, 5.821], [4.452, 4.374, 7.987], [8.65, 3.185, 6.71], [4.116, 5.876, 11.5], [9.608, 5.12, 10.357], [4.683, 7.5, 6.521], [5.706, 1.906, 5.914], [0.191, 9.733, 6.528], [2.17, 0.05, 5.169], [8.631, 1.666, 6.121], [5.806, 9.691, 10.918], [4.21, 9.86, 11.376], [9.533, 9.768, 7.67], [6.69, 4.672, 15.426], [4.379, 6.017, 5.908], [10.214, 4.018, 11.396], [1.183, 1.844, 6.746], [10.246, 9.09, 11.225], [8.189, 2.837, 12.489], [0.111, 0.623, 14.018], [5.341, 3.475, 5.649], [5.749, 10.127, 9.325], [6.862, 6.629, 10.663], [3.704, 10.429, 7.424], [3.813, 7.754, 7.876], [1.745, 0.336, 10.78], [10.349, 6.53, 10.151], [9.352, 4.511, 7.314], [2.787, 3.875, 6.01], [9.714, 2.573, 12.05], [4.206, 8.718, 5.53], [0.476, 1.948, 16.847], [10.317, 10.167, 9.005], [8.653, 8.446, 15.727], [3.016, 3.508, 14.304], [9.083, 0.156, 13.725], [7.197, 1.58, 5.371], [6.69, 10.478, 12.008], [3.161, 4.46, 9.036], [8.2, 5.73, 11.138], [8.646, 0.603, 7.364], [3.579, 4.542, 10.626], [1.56, 3.396, 6.958], [2.054, 3.38, 8.503], [2.977, 7.292, 9.165], [5.797, 5.689, 11.466], [0.659, 7.741, 10.89], [4.056, 2.502, 13.571], [1.76, 8.191, 9.74], [7.62, 7.162, 7.669], [9.89, 1.242, 5.128], [4.726, 0.668, 8.454], [3.29, 0.708, 11.046], [3.632, 6.266, 12.958], [8.622, 8.436, 7.666], [0.175, 0.023, 10.523], [6.998, 6.695, 9.084], [3.898, 1.368, 9.67], [4.015, 7.1, 10.402], [9.582, 4.357, 8.91], [0.354, 4.46, 6.679], [1.2, 7.236, 12.277], [4.675, 0.869, 5.194], [4.265, 4.461, 6.363], [9.831, 1.316, 11.01], [3.661, 10.243, 5.799], [2.368, 5.853, 8.762], [8.454, 5.859, 7.085], [0.076, 0.934, 15.633], [5.608, 1.663, 7.531], [5.47, 3.297, 13.245], [6.298, 7.531, 6.782], [9.887, 4.797, 20.16], [6.567, 1.492, 23.87], [5.511, 8.715, 20.026], [5.129, 1.491, 22.344], [3.042, 1.728, 18.923], [10.384, 4.986, 22.34], [6.241, 10.24, 22.057], [9.012, 4.985, 23.808], [3.715, 6.746, 21.864], [10.379, 1.49, 22.341], [7.407, 1.847, 19.994], [5.126, 8.492, 22.35], [3.713, 10.244, 21.862], [7.714, 10.239, 23.442], [8.973, 3.231, 21.856], [2.122, 5.405, 18.405], [7.717, 6.738, 23.442], [7.718, 3.236, 23.44], [4.637, 1.434, 14.682], [0.352, 6.38, 18.249], [3.756, 8.496, 23.822], [9.286, 6.652, 19.75], [5.356, 5.042, 20.023], [8.967, 6.741, 21.857], [2.514, 9.023, 17.965], [6.421, 10.472, 19.423], [1.315, 8.491, 23.869], [5.419, 5.772, 17.261], [2.464, 6.741, 23.446], [5.95, 3.267, 19.296], [6.25, 3.239, 22.049], [10.324, 1.512, 20.305], [7.764, 3.713, 18.276], [9.073, 2.924, 19.718], [1.001, 3.238, 22.049], [6.573, 4.987, 23.87], [10.233, 10.199, 19.413], [6.7, 10.041, 14.856], [2.52, 5.014, 16.558], [2.466, 3.238, 23.443], [2.262, 3.616, 19.211], [10.281, 8.362, 20.215], [0.993, 6.74, 22.056], [3.204, 7.176, 18.672], [0.991, 10.242, 22.056], [5.481, 6.95, 18.978], [2.462, 10.242, 23.446], [9.008, 8.49, 23.812], [8.66, 6.046, 16.804], [8.462, 3.927, 16.186], [3.757, 1.491, 23.818], [3.722, 3.237, 21.86], [6.902, 6.805, 16.13], [6.242, 6.741, 22.058], [1.32, 4.988, 23.869], [10.378, 8.491, 22.342], [5.133, 4.988, 22.345], [6.4, 0.587, 17.56], [2.031, 1.81, 17.15], [1.755, 0.068, 19.226], [8.964, 10.241, 21.855], [4.601, 2.92, 17.872], [4.93, 1.559, 20.053], [6.568, 8.49, 23.872], [0.069, 3.491, 16.466], [6.96, 6.956, 14.104], [1.315, 1.494, 23.87], [8.312, 9.895, 18.821], [10.169, 7.427, 16.531], [3.031, 8.885, 16.035], [3.761, 4.989, 23.814], [9.007, 1.485, 23.815], [3.941, 10.417, 18.113], [2.256, 8.089, 13.928], [1.233, 10.033, 13.713], [6.61, 8.182, 11.17], [4.917, 10.183, 16.162], [9.826, 1.519, 17.944], [0.873, 6.811, 15.114], [0.24, 2.161, 13.295], [6.88, 1.464, 13.709], [1.043, 4.556, 14.738], [5.942, 8.23, 17.192], [4.515, 4.12, 16.079], [7.476, 6.814, 19.179], [3.436, 1.75, 12.266], [7.902, 2.127, 15.59], [9.26, 4.621, 14.447], [0.404, 9.056, 17.577], [8.289, 0.11, 16.553], [7.824, 8.877, 13.463], [7.241, 4.814, 13.27]]}, "structure_after_r2SCAN": {"cell_angstrom": [10.5, 10.5, 29.0], "elements": "Si O O Si Si Si Si O O Si Si O Si O O O O O O Si O O Si O O O O Si O Si O Si O O O O O O Si O O O Si O Si O Si Si O Si O Si Si O O Si O O O O O O O Si O Si O O O O O O O O O Hf Hf Hf O O O Hf O Hf O Hf O Hf Hf Hf O O O Hf O O Hf Hf O O Hf Hf O O O Hf O O Hf O O Hf O O O O O Hf Hf O O Hf O O Hf O O Hf Hf O O O O O O O O O O O Hf O O O O Ho O O Ho O O O Gd Ho O Gd O O O O O Gd Ho Gd", "tags": "00011000001101010111011001100101111101110100111110001101111001001010101012121222221222212211211211212121112211121121212211221222211121121121112211111111111111111111", "positions_angstrom": [[0.76, 0.581, 5.821], [4.452, 4.374, 7.987], [8.65, 3.185, 6.71], [4.161, 5.806, 11.47], [9.672, 5.134, 10.333], [4.683, 7.5, 6.521], [5.706, 1.906, 5.914], [0.191, 9.733, 6.528], [2.17, 0.05, 5.169], [8.631, 1.666, 6.121], [5.876, 9.646, 10.835], [4.293, 9.82, 11.339], [9.533, 9.768, 7.67], [6.944, 4.61, 15.331], [4.379, 6.017, 5.908], [10.335, 4.04, 11.34], [1.183, 1.844, 6.746], [10.265, 9.056, 11.179], [8.311, 2.799, 12.337], [0.325, 0.534, 13.814], [5.341, 3.475, 5.649], [5.753, 10.091, 9.249], [6.884, 6.577, 10.626], [3.704, 10.429, 7.424], [3.813, 7.754, 7.876], [1.801, 0.254, 10.717], [10.379, 6.549, 10.086], [9.352, 4.511, 7.314], [2.787, 3.875, 6.01], [9.85, 2.566, 11.946], [4.206, 8.718, 5.53], [0.732, 1.846, 16.611], [10.356, 10.129, 8.973], [8.882, 8.314, 15.458], [3.094, 3.355, 14.213], [9.301, 0.039, 13.548], [7.197, 1.58, 5.371], [6.855, 10.427, 11.823], [3.164, 4.444, 9.034], [8.257, 5.734, 11.084], [8.646, 0.603, 7.364], [3.586, 4.491, 10.615], [1.56, 3.396, 6.958], [2.054, 3.38, 8.503], [2.992, 7.273, 9.158], [5.83, 5.607, 11.386], [0.714, 7.737, 10.833], [4.151, 2.376, 13.492], [1.789, 8.211, 9.671], [7.62, 7.162, 7.669], [9.89, 1.242, 5.128], [4.726, 0.668, 8.454], [3.329, 0.637, 11.011], [3.706, 6.176, 12.942], [8.622, 8.436, 7.666], [0.224, -0.01, 10.479], [6.991, 6.645, 9.049], [3.915, 1.358, 9.657], [4.019, 7.05, 10.398], [9.582, 4.357, 8.91], [0.354, 4.46, 6.679], [1.327, 7.193, 12.165], [4.675, 0.869, 5.194], [4.265, 4.461, 6.363], [9.932, 1.335, 10.872], [3.661, 10.243, 5.799], [2.374, 5.838, 8.757], [8.454, 5.859, 7.085], [0.328, 0.817, 15.418], [5.608, 1.663, 7.531], [5.541, 3.251, 13.237], [6.298, 7.531, 6.782], [10.139, 4.592, 19.793], [6.801, 1.262, 23.504], [5.731, 8.513, 19.744], [5.363, 1.261, 21.978], [3.28, 1.59, 18.67], [10.618, 4.756, 21.974], [6.475, 10.01, 21.691], [9.246, 4.755, 23.442], [3.949, 6.516, 21.499], [10.613, 1.261, 21.975], [7.669, 1.614, 19.662], [5.36, 8.262, 21.984], [3.947, 10.014, 21.496], [7.948, 10.01, 23.076], [9.207, 3.001, 21.491], [2.333, 5.292, 18.218], [7.951, 6.509, 23.076], [7.952, 3.006, 23.074], [4.766, 1.234, 14.484], [0.612, 6.287, 17.985], [3.99, 8.266, 23.456], [9.485, 6.434, 19.41], [5.588, 4.824, 19.733], [9.201, 6.511, 21.491], [2.758, 8.887, 17.755], [6.646, 10.266, 19.108], [1.549, 8.261, 23.503], [5.569, 5.769, 17.015], [2.698, 6.511, 23.08], [6.21, 3.034, 19.052], [6.484, 3.009, 21.683], [10.564, 1.308, 19.98], [7.974, 3.572, 18.031], [9.321, 2.708, 19.397], [1.235, 3.009, 21.683], [6.807, 4.757, 23.504], [10.462, 9.993, 19.137], [6.904, 9.934, 14.633], [2.702, 4.955, 16.37], [2.7, 3.009, 23.077], [2.492, 3.467, 18.937], [10.479, 8.141, 19.874], [1.227, 6.511, 21.69], [3.425, 7.045, 18.453], [1.225, 10.012, 21.69], [5.672, 6.73, 18.803], [2.696, 10.012, 23.08], [9.242, 8.261, 23.446], [8.929, 5.948, 16.627], [8.7, 3.832, 16.008], [3.991, 1.261, 23.452], [3.956, 3.007, 21.495], [7.148, 6.738, 15.979], [6.476, 6.512, 21.692], [1.554, 4.758, 23.503], [10.612, 8.262, 21.976], [5.367, 4.758, 21.979], [6.613, 0.499, 17.291], [2.283, 1.682, 16.917], [1.98, -0.078, 18.939], [9.198, 10.012, 21.489], [4.846, 2.785, 17.638], [5.189, 1.337, 19.754], [6.802, 8.26, 23.506], [0.309, 3.39, 16.236], [7.115, 6.897, 13.96], [1.549, 1.264, 23.505], [8.546, 9.733, 18.511], [10.393, 7.338, 16.31], [3.248, 8.752, 15.824], [3.995, 4.76, 23.448], [9.241, 1.256, 23.449], [4.182, 10.256, 17.886], [2.448, 8.014, 13.808], [1.467, 9.968, 13.472], [6.603, 8.119, 11.101], [5.148, 10.014, 15.959], [10.049, 1.427, 17.675], [1.086, 6.736, 14.911], [0.402, 2.092, 13.13], [7.01, 1.392, 13.548], [1.248, 4.516, 14.579], [6.213, 8.204, 16.954], [4.712, 4.056, 15.869], [7.665, 6.637, 18.857], [3.487, 1.713, 12.177], [8.135, 2.066, 15.356], [9.466, 4.554, 14.262], [0.627, 8.954, 17.312], [8.537, 0.002, 16.303], [8.018, 8.79, 13.296], [7.388, 4.748, 13.176]]}, "notes_on_the_results": {"known_limit": "Where our DFT code holds a lanthanide's 4f shell in the core, it uses pslibrary's PAW files with an added f projector. That projector was set by agreement with VASP, so a repeat in VASP isn't wholly independent. "}, "run_times": ["melt and quench of 2 cells with the learned potential PET-MAD, 64 runs (164 atoms): 2,110 to 5,670 s each on 4 vCPUs (AMD EPYC, Intel Xeon).", "r²SCAN relaxation in VASP, 128 runs (164 atoms): 1,532 to 10,243 s each on 16 vCPUs (AMD EPYC, Intel Xeon).", "HSE06 single point in VASP, 4 runs (164 atoms): 1,679 to 2,540 s each on 16 vCPUs (AMD EPYC, Intel Xeon)."]}